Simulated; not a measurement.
{"formula": "Ta4MoSe10", "space_group": "Cm", "property": "electric field gradients and quadrupole couplings", "method": {"name": "r²SCAN+rVV10", "program": "dft", "known_error": "In our tests on 74 crystals, none a known magnet or with a U, 83 quadrupole couplings lay typically 10% from the measured ones, but small ones can be far off, and in four salts with nearly degenerate d orbitals Fe's Mössbauer splittings were mostly 1.6 to 3 times too large."}, "notes": ["The gradients are for atoms at rest. Vzz is the tensor's principal value of largest size. A coupling is the size of eQVzz/h, for the isotope's tabulated quadrupole moment Q (Stone, IAEA, INDC(NDS)-0833, 2021). A site's number counts its element's sites in the structure's order.", "Spin–orbit coupling is left out, which can move the gradients at and beside Ta. In our tests it moved some heavy elements' by next to nothing, and Bi's in Bi₂Se₃ by over half.", "The gradients are those of the magnetic state, whose order, uneven filling of the orbitals or slight distortion can give a site a gradient or an asymmetry that the structure's symmetry forbids. Where it makes a site's atoms differ, the largest is given. An NQR line leaves out the hyperfine field of that order, which would split it.", "The remaining notes are on the crystal's structure and ground state.", "The magnetic orders were compared without spin–orbit coupling, which is strong on Ta, and can change which is lowest.", "r²SCAN+rVV10 can give a metal moments that are too large, or that the real one lacks, and can choose the wrong order."], "caution": "The crystal's structure or ground state is in some doubt; see the notes after the results.", "structure": {"cell": {"a": 18.92, "b": 3.425, "c": 10.226, "beta": 97.54}, "sites": [["Ta", "2a", 0, 0, 0], ["Ta", "2a", 0.1911, 0, 0.6187], ["Ta", "2a", 0.3942, 0, 0.2101], ["Ta", "2a", 0.7934, 0, 0.4131], ["Mo", "2a", 0.5932, 0, 0.8148], ["Se", "2a", 0.1328, 0, 0.9966], ["Se", "2a", 0.1907, 0, 0.3626], ["Se", "2a", 0.328, 0, 0.6012], ["Se", "2a", 0.3947, 0, 0.9584], ["Se", "2a", 0.5292, 0, 0.1934], ["Se", "2a", 0.5905, 0, 0.5633], ["Se", "2a", 0.7278, 0, 0.8028], ["Se", "2a", 0.7916, 0, 0.1583], ["Se", "2a", 0.9295, 0, 0.3979], ["Se", "2a", 0.9934, 0, 0.7527]], "relaxed_in": "r²SCAN+rVV10", "starting_structure": "a calculated one from the Alexandria database"}, "values": {"sites": {"Ta1": {"Vzz_1e21_V_per_m2": -18.0, "asymmetry": 0.25, "isotope": "181Ta", "quadrupole_coupling_size_MHz": 1379, "highest_NQR_line_MHz": 294}, "Ta2": {"Vzz_1e21_V_per_m2": -18.6, "asymmetry": 0.32, "isotope": "181Ta", "quadrupole_coupling_size_MHz": 1423, "highest_NQR_line_MHz": 302}, "Ta3": {"Vzz_1e21_V_per_m2": -20.8, "asymmetry": 0.36, "isotope": "181Ta", "quadrupole_coupling_size_MHz": 1597, "highest_NQR_line_MHz": 338}, "Ta4": {"Vzz_1e21_V_per_m2": -17.8, "asymmetry": 0.19, "isotope": "181Ta", "quadrupole_coupling_size_MHz": 1365, "highest_NQR_line_MHz": 291}, "Mo": {"Vzz_1e21_V_per_m2": 7.05, "asymmetry": 0.63, "Vzz_axis": "along b", "isotope": "95Mo", "quadrupole_coupling_size_MHz": 3.75, "highest_NQR_line_MHz": 1.05}, "Se1": {"Vzz_1e21_V_per_m2": -12.1, "asymmetry": 0.4}, "Se2": {"Vzz_1e21_V_per_m2": -6.61, "asymmetry": 0.08}, "Se3": {"Vzz_1e21_V_per_m2": -6.24, "asymmetry": 0.03}, "Se4": {"Vzz_1e21_V_per_m2": -8.47, "asymmetry": 0.18}, "Se5": {"Vzz_1e21_V_per_m2": -8.37, "asymmetry": 0.11}, "Se6": {"Vzz_1e21_V_per_m2": 8.94, "asymmetry": 0.74}, "Se7": {"Vzz_1e21_V_per_m2": 8.75, "asymmetry": 0.7}, "Se8": {"Vzz_1e21_V_per_m2": -4.85, "asymmetry": 0.23}, "Se9": {"Vzz_1e21_V_per_m2": -4.83, "asymmetry": 0.21}, "Se10": {"Vzz_1e21_V_per_m2": -12.7, "asymmetry": 0.4}}}, "ground_state": {"method": "r²SCAN+rVV10", "program": "dft", "energy_above_hull_meV_per_atom": 3, "magnetic_order": "ferromagnetic", "kind_of_order_is_decided_in_this_method": false}, "notes_on_the_results": {"notes": ["By Löwdin's projections, Mo's d orbitals hold 5.24 electrons, and dxy + dx²−y² − (dxz + dyz)/2 − dz² is +0.12, with z along the axis of Vzz. These counts move charge from anions to cations, so they compare only between sites with like neighbours, and to about 0.03 electron. A positive imbalance makes Vzz more positive, but uneven p orbitals, which aren't counted, often outweigh it.", "At Ta1, Ta2, Ta3, Ta4, Se1, Se2, Se3, Se4, Se5, Se6, Se7, Se8, Se9 and Se10, a coarser mesh of k-points may change the gradient by up to a quarter, or by 0.04 × 10²¹ V/m² where it is small.", "The remaining notes are on the crystal's structure and ground state.", "The magnetic order is undecided, since the lowest states are too close to rank with confidence."]}, "run_times": {"this_property": ["r²SCAN+rVV10 single point with electric field gradients, 2 runs (15 atoms, spin-polarised): 4.0 min (320 k-points) and 6.8 min (640 k-points) on 16 vCPUs (AMD EPYC).", "r²SCAN+rVV10 single point (15 atoms, 320 k-points, spin-polarised): 3.8 min on 16 vCPUs (AMD EPYC).", "Together these used 3.9 vCPU-hours."]}}